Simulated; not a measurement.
{"material": "amorphous Ta₅₈Ga₁₉Ti₁₆Nb₇ oxide", "nominal_atomic_percent": {"Ga": 5.88, "Nb": 2.17, "O": 69.04, "Ta": 17.96, "Ti": 4.95}, "how_its_cells_were_made": "The learned potential PET-MAD-S 1.6 cooled 6 melts of about 100 atoms (starting temperature 3800 to 4200 K) at 83 to 93 K/ps, with its pressure corrected to DFT's, to 45% of their starting temperature, and then to 300 K in a few ps. VASP, in r²SCAN+rVV10 without spin, then relaxed each glass's atoms and volume at 0 K. Springs kept the hot anions from pairing. So fast a quench leaves more disorder than a real glass has, and the composition may really crystallise or unmix.", "cell": "Number 5 of 6. One cell's values scatter about the glass's.", "atoms_in_the_cell": {"Ga": 5, "Nb": 3, "O": 70, "Ta": 18, "Ti": 5}, "structure": {"method": "A learned potential's quench, last relaxed in r²SCAN+rVV10 by our DFT code.", "cubic_cell_side_angstrom": 11.205, "positions_angstrom": {"Ga": [[8.22, 6.68, 6.46], [1.07, 7.62, 3.71], [1.86, 4.77, 2.83], [6.11, 2.42, 4.85], [5.21, 7.88, 10.51]], "Nb": [[4.74, 0.17, 2.47], [10.6, 5.95, 9.6], [1.33, 1.99, 8.89]], "O": [[9.24, 3.62, 2.17], [2.83, 3.25, 7.8], [0.24, 0.45, 9.56], [9.01, 8.24, 7.1], [8.54, 1.15, 8.7], [4.67, 0.83, 0.57], [4.89, 3.3, 1.53], [11.11, 4.86, 8.27], [8.97, 6.84, 9.25], [4.58, 5.02, 7.38], [6.95, 2.59, 11.01], [9.0, 6.37, 2.37], [1.17, 9.49, 11.07], [4.51, 6.82, 9.09], [9.01, 5.13, 6.93], [9.46, 2.44, 6.06], [1.08, 4.41, 5.98], [3.87, 0.26, 6.37], [5.47, 0.38, 8.42], [0.31, 8.14, 5.3], [2.97, 4.2, 4.13], [4.87, 7.11, 0.94], [6.32, 1.88, 6.7], [7.01, 3.91, 4.24], [4.49, 9.0, 7.43], [0.31, 5.6, 0.03], [9.65, 2.17, 0.18], [3.0, 5.11, 1.34], [8.18, 0.03, 11.13], [7.04, 4.86, 1.5], [6.35, 10.53, 5.87], [0.28, 7.64, 9.18], [0.27, 2.42, 7.52], [8.89, 9.18, 1.71], [11.07, 9.95, 7.46], [4.58, 9.87, 3.77], [2.27, 9.67, 8.56], [10.74, 10.86, 4.74], [0.78, 3.09, 10.23], [3.25, 3.22, 10.56], [5.25, 4.86, 10.68], [6.55, 6.87, 7.19], [7.0, 8.22, 10.33], [3.05, 0.94, 8.79], [3.18, 6.35, 6.04], [9.1, 4.68, 10.37], [6.49, 8.18, 2.77], [7.59, 1.31, 4.42], [10.88, 2.17, 3.84], [5.01, 5.89, 3.27], [8.86, 8.96, 4.5], [6.48, 10.82, 2.14], [9.7, 9.76, 9.79], [5.02, 7.93, 5.28], [7.24, 9.85, 8.22], [0.43, 9.01, 2.65], [8.84, 11.07, 6.29], [9.91, 4.57, 4.65], [0.99, 3.45, 1.73], [0.64, 5.98, 3.21], [2.87, 7.81, 3.25], [9.26, 0.8, 2.6], [5.12, 2.9, 9.01], [4.43, 9.52, 10.26], [2.92, 10.73, 2.05], [7.93, 6.52, 4.62], [0.36, 0.63, 1.34], [2.38, 5.38, 9.68], [4.92, 1.51, 3.63], [4.38, 2.97, 5.84]], "Ta": [[2.96, 4.45, 5.96], [8.34, 8.61, 9.11], [0.56, 9.5, 9.17], [7.32, 0.31, 7.37], [8.45, 4.9, 3.61], [8.3, 7.97, 3.05], [4.7, 7.77, 3.45], [9.4, 1.09, 4.73], [8.29, 3.72, 0.43], [10.26, 9.39, 5.84], [10.46, 4.01, 6.5], [4.06, 4.69, 9.21], [1.23, 10.2, 1.54], [5.01, 2.49, 11.06], [4.73, 7.03, 7.12], [10.74, 2.25, 2.01], [5.08, 5.25, 1.48], [4.4, 1.85, 7.47]], "Ti": [[4.75, 10.0, 5.71], [8.21, 10.85, 1.65], [1.75, 4.46, 11.19], [4.0, 10.32, 8.78], [9.52, 0.68, 10.09]]}}, "density": {"method": "The volume that VASP's r²SCAN+rVV10 gave after the learned potential's quench.", "known_error": "It was 4% from the measured density (root mean square) in 45 oxide glasses and dense films.", "g_per_cm3": 6.19}, "thermal_conductivity": {"method": "Calculated by the harmonic theory of Allen and Feldman, in r²SCAN+rVV10 without spin, by our plane-wave PAW DFT code. That relaxed the cell's atoms again at its volume, to 0.003 eV/Å, and found its force constants by perturbation theory, at 500 eV and Γ. They were interpolated to 4×4×4 wavevectors, with the long-ranged forces of the Born charges. A mode's diffusivity sums its couplings to the others by the heat flux, and we gave that sum's delta function a Gaussian's standard deviation of 1.1 meV, which is four spacings of the lower half of the modes. The modes have Bose–Einstein statistics, and the structure is frozen at every temperature. Anharmonicity, the long free paths of sound waves, any electrons' heat and a film's interfaces are left out.", "known_error": "It usually reads low, and it failed its check on films. For about 55 bulk oxide glasses at room temperature, it gave a median 0.8 of the measured value, and 0.65 to 1.1 for eight in ten. About a quarter of those were measured as diffusivities, which we multiplied by our own heat capacities. For 19 oxide and nitride films the median was 0.8 too, but that range was 0.5 to 1.6, and it predicted the changes between one laboratory's films no better than assuming none. In–Zn and In–Ga–Zn oxides read 0.45 to 0.75, and no oxide of Hf or Zr could be checked. Other temperatures are nearly unchecked, and the cold values can be much lower still, as Si₃N₄'s was at 100 K.", "cautions": ["Some of these results are doubtful; see the notes after them."], "at_300_k_w_per_m_k": 0.71, "along_x_y_and_z_at_300_k_w_per_m_k": [0.734, 0.709, 0.686], "by_temperature_w_per_m_k": {"100 K": 0.384, "150 K": 0.509, "200 K": 0.597, "250 K": 0.661, "300 K": 0.71, "400 K": 0.774, "500 K": 0.812, "600 K": 0.836}, "notes_on_the_results": {"cautions": ["In this cell, some interpolated modes away from Γ are imaginary, and are left out."]}}, "dielectric_response": {"method": "Perturbation theory in r²SCAN+rVV10 by our DFT code, on a shifted 2×2×2 mesh, with the ions' part from the harmonic modes at Γ. One soft mode can dominate that part in a cell.", "known_error": "These weren't themselves checked against measurements. In 356 oxide cells both constants were a median 2% above those of a method in VASP, whose static constant erred by about 25% against measured oxides. That one was 1.6 to 1.8 times too high for five of nine films with much La or Zr, and only 0.4 to 0.6 of the four highest measured constants, those of Nb₂O₅, SrTa₂O₆, LaLuO₃ and a bismuth borate.", "electronic_dielectric_constant": 4.12, "static_dielectric_constant": 16.7, "mean_born_charges_e": {"Ga": 3.41, "Nb": 5.98, "O": -2.37, "Ta": 5.95, "Ti": 4.76}}, "run_times": ["r²SCAN+rVV10 relaxation, perturbation theory with a field and Allen–Feldman sums in our DFT code (101 atoms): 640 s on 16 vCPUs (AMD EPYC)."]}